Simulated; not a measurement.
{"material": "amorphous Ga₂O₃ on InAlAs₂", "family": "amorphous insulators on silicon, germanium and other cubic channels", "design": {"channel": "InAlAs2", "host": "Ga", "guest": null, "share": 0.2, "nitrogen": 0}, "what": "one periodic stack of amorphous Ga₂O₃ and InAlAs₂(001), with two interfaces", "formula": "Al24Ga68In24As40O114", "method": "A stack is periodic, with two abrupt interfaces on InAlAs₂(001), and has no native oxide, interlayer, hydrogen or fixed charge. Both of the channel's faces end in Al and In. The insulator has just enough extra anions to take the electrons of the faces' cut bonds. The channel is an unstrained, ordered cell of eight atoms, and not a random alloy. The insulator was melted and quenched between the faces by the learned potential PET-MAD, with every mass set to 25 u, under restraints that keep the channel whole, its back bonds free of anions, the anions apart and the film unpolarised. Then r²SCAN relaxed it for up to about eight steps at one k-point, with the channel's inner planes held, and lined up the two sides by the potentials at their atoms. The insulator's edges are medians over 6 cells of the glass alone, which PET-MAD quenched and r²SCAN relaxed. They are from PBE0 with 1/ε∞ of exact exchange, in one snapshot of PET-MAD's zero-point and 300 K vibrations. The channel's edges are HSE06's at r²SCAN's lattice, with the valence edge raised as spin–orbit coupling raises r²SCAN's. The code is our DFT code, but for the channel's lattice and spin–orbit shift and the glass's ε∞, which are VASP's.", "check_against_measurements": {"summary": "This method failed its check, against internal photoemission from one group on 12 channels and photoemission from seven groups on silicon. Between channels, a change in the insulator's conduction edge over the channel's valence edge was 0.68 eV off (root mean square), where 0.5 was allowed and predicting no change gives 0.70. A change of insulator was 0.69 eV off for electrons, against 0.64, and 0.87 for holes, against 0.92. Without silica, both were about twice as far off as predicting no change. Against internal photoemission, the conduction edges of insulators other than silica lay 0.5 eV too low on silicon, on average, and 0.5 eV too high on germanium. Barriers for holes were 0.7 eV too high on average, and Al₂O₃'s and HfO₂'s on silicon 0.9 to 2.3 eV too high. Nine of the alloy channels weren't compared, SiGe among them. The channel's gap, which the barrier for electrons subtracts, is unchecked, as are the density, the permittivity and the bonds.", "properties": {}}, "caveats": ["The potential feels no long-range field, and it sets where the ions near the interface end up, and so the interface's dipole. Melting eight pairs again in r²SCAN moved their mean barriers by up to 0.7 eV, and the standard errors leave that out.", "A stack has a gap if r²SCAN gives it over 0.3 eV at its one k-point. The others are averaged in, and the mean is unsound if they are the majority.", "By our own rule, a cell is partly crystallised if its cations' strongest Bragg peak is over half a perfect crystal's. Glassy ones have 0.15 to 0.4 of it, and some lie between.", "The hybrid's gaps of these glasses can miss those of real films by about 2 eV either way. Silica's is 9.9 eV against a measured 8.9 (Afanas'ev and Stesmans, 2000)."], "this_stack": {"electron_barrier_ev": -0.527, "hole_barrier_ev": 3.852, "r2scan_gap_at_one_k_point_ev": 0.474}, "mean_of_all_stacks": {"electron_barrier_ev": -0.553, "hole_barrier_ev": 3.878, "percent_with_a_gap": 100.0}, "partly_crystallised": false, "strongest_bragg_peak_of_the_cations": 0.166, "mean_atom_of_the_channel_faces": {"bonds_to_insulator_anions": 2.188, "bonds_to_insulator_cations": 0.25, "bonds_along_the_face": 0.0, "share_with_under_four_bonds": 0.0}, "largest_force_left_ev_angstrom": 0.101, "quench_ps": 15.0, "structure_from_learned_potential": {"lattice_angstrom": [[11.771, 0.0, 0.0], [0.0, 11.771, 0.0], [0.0, 0.0, 33.081]], "sites_fractional": [["Al", 0.9867, 0.0187, 0.4443], ["In", 0.2154, 0.2086, 0.4301], ["Al", 0.0125, 0.4629, 0.4532], ["In", 0.2871, 0.8086, 0.4405], ["Al", 0.5051, 0.0464, 0.4719], ["In", 0.7639, 0.2434, 0.4604], ["Al", 0.5076, 0.5036, 0.4443], ["In", 0.7138, 0.7097, 0.4461], ["As", 0.1148, 0.3778, 0.3955], ["As", 0.4021, 0.1248, 0.4013], ["As", 0.1081, 0.8853, 0.4021], ["As", 0.3959, 0.6441, 0.4012], ["As", 0.6226, 0.3672, 0.404], ["As", 0.8741, 0.1378, 0.3988], ["As", 0.6086, 0.8706, 0.4044], ["As", 0.8944, 0.6121, 0.4105], ["Al", 0.9958, 0.2513, 0.3546], ["In", 0.256, 0.004, 0.3567], ["Al", 0.9988, 0.7462, 0.3597], ["In", 0.2605, 0.5113, 0.3573], ["Al", 0.5047, 0.2566, 0.3569], ["In", 0.7434, 0.9932, 0.3588], ["Al", 0.5092, 0.758, 0.355], ["In", 0.7531, 0.4973, 0.3598], ["As", 0.1142, 0.125, 0.3113], ["As", 0.3858, 0.375, 0.3113], ["As", 0.1142, 0.625, 0.3113], ["As", 0.3858, 0.875, 0.3113], ["As", 0.6142, 0.125, 0.3113], ["As", 0.8858, 0.375, 0.3113], ["As", 0.6142, 0.625, 0.3113], ["As", 0.8858, 0.875, 0.3113], ["Al", 0.0, 0.0, 0.2669], ["In", 0.25, 0.25, 0.2669], ["Al", 0.0, 0.5, 0.2669], ["In", 0.25, 0.75, 0.2669], ["Al", 0.5, 0.0, 0.2669], ["In", 0.75, 0.25, 0.2669], ["Al", 0.5, 0.5, 0.2669], ["In", 0.75, 0.75, 0.2669], ["As", 0.1142, 0.375, 0.2224], ["As", 0.3858, 0.125, 0.2224], ["As", 0.1142, 0.875, 0.2224], ["As", 0.3858, 0.625, 0.2224], ["As", 0.6142, 0.375, 0.2224], ["As", 0.8858, 0.125, 0.2224], ["As", 0.6142, 0.875, 0.2224], ["As", 0.8858, 0.625, 0.2224], ["Al", 0.0, 0.25, 0.1779], ["In", 0.25, 0.0, 0.1779], ["Al", 0.0, 0.75, 0.1779], ["In", 0.25, 0.5, 0.1779], ["Al", 0.5, 0.25, 0.1779], ["In", 0.75, 0.0, 0.1779], ["Al", 0.5, 0.75, 0.1779], ["In", 0.75, 0.5, 0.1779], ["As", 0.1142, 0.125, 0.1334], ["As", 0.3858, 0.375, 0.1334], ["As", 0.1142, 0.625, 0.1334], ["As", 0.3858, 0.875, 0.1334], ["As", 0.6142, 0.125, 0.1334], ["As", 0.8858, 0.375, 0.1334], ["As", 0.6142, 0.625, 0.1334], ["As", 0.8858, 0.875, 0.1334], ["Al", 0.9995, 0.0008, 0.0922], ["In", 0.2486, 0.2537, 0.0873], ["Al", 0.9946, 0.5052, 0.0866], ["In", 0.2553, 0.7456, 0.0882], ["Al", 0.5077, 0.9965, 0.0875], ["In", 0.7484, 0.2525, 0.0872], ["Al", 0.4979, 0.5034, 0.0894], ["In", 0.7526, 0.7483, 0.0857], ["As", 0.1125, 0.3851, 0.0434], ["As", 0.3925, 0.123, 0.046], ["As", 0.1099, 0.8747, 0.0507], ["As", 0.3974, 0.6317, 0.0418], ["As", 0.6084, 0.382, 0.0449], ["As", 0.8972, 0.1253, 0.0465], ["As", 0.6272, 0.8807, 0.0379], ["As", 0.8902, 0.633, 0.037], ["Al", 0.0317, 0.2282, 0.0024], ["In", 0.2366, 0.0091, 0.0096], ["Al", 0.0133, 0.7812, 0.9941], ["In", 0.2628, 0.4993, 0.0002], ["Al", 0.4661, 0.2771, 0.0018], ["In", 0.7934, 0.9898, 0.9967], ["Al", 0.5235, 0.7432, 0.9926], ["In", 0.7307, 0.5167, 0.9984], ["O", 0.4328, 0.0746, 0.7437], ["O", 0.12, 0.5087, 0.4878], ["O", 0.7806, 0.8416, 0.821], ["O", 0.0891, 0.7859, 0.6409], ["O", 0.1849, 0.9962, 0.7681], ["Ga", 0.7387, 0.7326, 0.5445], ["O", 0.7292, 0.3975, 0.9482], ["O", 0.9326, 0.8866, 0.9678], ["Ga", 0.3638, 0.4976, 0.8213], ["O", 0.721, 0.0114, 0.5502], ["O", 0.1365, 0.6095, 0.748], ["O", 0.7149, 0.816, 0.499], ["O", 0.5127, 0.9522, 0.5172], ["O", 0.9193, 0.6137, 0.6176], ["O", 0.7231, 0.4146, 0.8248], ["O", 0.4348, 0.8035, 0.9585], ["Ga", 0.7967, 0.8088, 0.8754], ["O", 0.9466, 0.3469, 0.4761], ["Ga", 0.0308, 0.323, 0.7597], ["O", 0.6054, 0.8777, 0.6056], ["O", 0.7419, 0.1888, 0.61], ["Ga", 0.9651, 0.9449, 0.9141], ["Ga", 0.3569, 0.9168, 0.5183], ["O", 0.2994, 0.1963, 0.8102], ["Ga", 0.6162, 0.5091, 0.7987], ["Ga", 0.3868, 0.411, 0.5711], ["O", 0.0441, 0.0098, 0.6795], ["O", 0.7311, 0.5737, 0.7034], ["O", 0.2583, 0.0379, 0.5373], ["Ga", 0.6766, 0.9932, 0.6939], ["O", 0.6425, 0.4204, 0.7536], ["O", 0.7973, 0.5963, 0.5258], ["Ga", 0.4294, 0.8043, 0.6919], ["Ga", 0.5994, 0.3054, 0.8369], ["O", 0.2643, 0.4616, 0.5423], ["O", 0.5762, 0.1793, 0.8093], ["O", 0.9522, 0.2871, 0.9621], ["Ga", 0.6568, 0.7204, 0.7049], ["O", 0.1382, 0.1423, 0.9834], ["Ga", 0.7832, 0.3616, 0.7736], ["O", 0.5847, 0.6606, 0.7933], ["Ga", 0.9989, 0.7498, 0.5924], ["O", 0.0557, 0.0602, 0.9023], ["Ga", 0.1251, 0.5313, 0.5492], ["O", 0.796, 0.6505, 0.8936], ["Ga", 0.2986, 0.7593, 0.8508], ["O", 0.1794, 0.7941, 0.8153], ["O", 0.6561, 0.0796, 0.4706], ["Ga", 0.5006, 0.7588, 0.593], ["O", 0.2277, 0.5944, 0.6794], ["Ga", 0.9156, 0.5489, 0.8901], ["Ga", 0.2154, 0.8412, 0.7618], ["O", 0.1032, 0.8607, 0.566], ["O", 0.1758, 0.3805, 0.7677], ["O", 0.821, 0.2231, 0.8009], ["Ga", 0.7194, 0.0843, 0.9012], ["O", 0.5543, 0.9226, 0.8096], ["O", 0.9254, 0.4451, 0.7704], ["Ga", 0.1315, 0.6234, 0.9228], ["O", 0.2681, 0.7867, 0.5042], ["O", 0.7488, 0.7436, 0.6596], ["Ga", 0.8437, 0.1103, 0.7624], ["O", 0.3873, 0.1998, 0.6572], ["O", 0.4617, 0.1757, 0.5036], ["Ga", 0.1836, 0.2852, 0.6861], ["O", 0.9624, 0.8262, 0.8748], ["Ga", 0.2998, 0.1574, 0.6119], ["O", 0.214, 0.9436, 0.9522], ["O", 0.5598, 0.5222, 0.9041], ["O", 0.0443, 0.2668, 0.8168], ["O", 0.9571, 0.6397, 0.7023], ["Ga", 0.1048, 0.6915, 0.6892], ["O", 0.8442, 0.8059, 0.5808], ["O", 0.3879, 0.435, 0.4606], ["O", 0.1609, 0.2859, 0.9122], ["O", 0.7951, 0.3019, 0.7189], ["O", 0.5418, 0.2416, 0.9589], ["Ga", 0.0118, 0.222, 0.5026], ["O", 0.3065, 0.3801, 0.6995], ["O", 0.9323, 0.9748, 0.7621], ["Ga", 0.936, 0.0635, 0.6444], ["O", 0.05, 0.6119, 0.8686], ["O", 0.2226, 0.2751, 0.4906], ["O", 0.0841, 0.1846, 0.5543], ["O", 0.7979, 0.9819, 0.6573], ["O", 0.0202, 0.4219, 0.5738], ["Ga", 0.531, 0.9086, 0.8686], ["O", 0.5051, 0.439, 0.537], ["Ga", 0.8715, 0.8361, 0.7738], ["Ga", 0.8262, 0.117, 0.5664], ["O", 0.1466, 0.8307, 0.7123], ["Ga", 0.0706, 0.0514, 0.7331], ["Ga", 0.3145, 0.8478, 0.9292], ["O", 0.8053, 0.4186, 0.6529], ["O", 0.0482, 0.3628, 0.7013], ["O", 0.3676, 0.5249, 0.7646], ["O", 0.1111, 0.7014, 0.9698], ["Ga", 0.6879, 0.4221, 0.6993], ["Ga", 0.576, 0.3773, 0.9232], ["Ga", 0.5803, 0.1631, 0.6212], ["Ga", 0.0578, 0.2838, 0.5974], ["O", 0.3385, 0.9361, 0.6768], ["O", 0.6345, 0.6602, 0.9701], ["O", 0.9284, 0.3917, 0.8795], ["O", 0.5686, 0.0423, 0.8942], ["Ga", 0.9846, 0.5857, 0.7547], ["O", 0.9554, 0.223, 0.6391], ["O", 0.221, 0.637, 0.5871], ["Ga", 0.2892, 0.1191, 0.7643], ["O", 0.503, 0.4301, 0.8249], ["Ga", 0.7046, 0.352, 0.6118], ["Ga", 0.4268, 0.0662, 0.6867], ["O", 0.6237, 0.2564, 0.8885], ["O", 0.5076, 0.6734, 0.7146], ["Ga", 0.259, 0.431, 0.4868], ["O", 0.8381, 0.1887, 0.8886], ["Ga", 0.6621, 0.5002, 0.5242], ["O", 0.576, 0.8744, 0.6975], ["Ga", 0.0345, 0.3693, 0.9231], ["Ga", 0.5709, 0.985, 0.5657], ["Ga", 0.2321, 0.7699, 0.5582], ["O", 0.5628, 0.2923, 0.5888], ["O", 0.5785, 0.1008, 0.6732], ["O", 0.2369, 0.5088, 0.9364], ["O", 0.6292, 0.7875, 0.8829], ["Ga", 0.9077, 0.3214, 0.6796], ["O", 0.9578, 0.7124, 0.7898], ["O", 0.7019, 0.0493, 0.7465], ["Ga", 0.7552, 0.8572, 0.6224], ["O", 0.9491, 0.0344, 0.5903], ["O", 0.3824, 0.4651, 0.6233], ["Ga", 0.2406, 0.4981, 0.7321], ["O", 0.7508, 0.4492, 0.5736], ["Ga", 0.6487, 0.8036, 0.7945], ["O", 0.4268, 0.3293, 0.8996], ["O", 0.3719, 0.9618, 0.4638], ["O", 0.5826, 0.3642, 0.6635], ["O", 0.0024, 0.5184, 0.9367], ["Ga", 0.8398, 0.6088, 0.6641], ["Ga", 0.3088, 0.606, 0.6326], ["Ga", 0.1711, 0.9201, 0.6603], ["O", 0.6093, 0.5749, 0.4751], ["Ga", 0.7509, 0.9697, 0.4937], ["O", 0.7374, 0.7963, 0.7471], ["O", 0.6782, 0.3406, 0.5045], ["Ga", 0.3092, 0.18, 0.5217], ["O", 0.3753, 0.8347, 0.5704], ["Ga", 0.1136, 0.0212, 0.5682], ["Ga", 0.4352, 0.6679, 0.7664], ["O", 0.8646, 0.1825, 0.5191], ["O", 0.0138, 0.6399, 0.5507], ["O", 0.2545, 0.4249, 0.8508], ["O", 0.0794, 0.1213, 0.4656], ["O", 0.231, 0.7348, 0.8999], ["O", 0.75, 0.1222, 0.9557], ["O", 0.9744, 0.1779, 0.7401], ["Ga", 0.4258, 0.361, 0.6638], ["Ga", 0.9105, 0.2628, 0.8467], ["O", 0.4757, 0.073, 0.5961], ["O", 0.3367, 0.1061, 0.9203], ["O", 0.8034, 0.9487, 0.903], ["O", 0.3381, 0.2555, 0.5702], ["O", 0.356, 0.3597, 0.9874], ["O", 0.6051, 0.6724, 0.5665], ["Ga", 0.1981, 0.3076, 0.8186], ["Ga", 0.4699, 0.1749, 0.9123], ["Ga", 0.8079, 0.2635, 0.94], ["Ga", 0.2865, 0.3826, 0.908], ["Ga", 0.6383, 0.648, 0.9127], ["Ga", 0.0438, 0.7412, 0.8378], ["O", 0.8972, 0.9621, 0.4794], ["O", 0.3826, 0.6544, 0.8254], ["O", 0.2013, 0.1575, 0.7182], ["O", 0.3621, 0.7995, 0.7494], ["O", 0.1996, 0.034, 0.6177], ["Ga", 0.5514, 0.2865, 0.5289], ["O", 0.3811, 0.8753, 0.8753], ["Ga", 0.184, 0.1073, 0.928], ["O", 0.4203, 0.7181, 0.6404], ["Ga", 0.5622, 0.0618, 0.7778], ["Ga", 0.8898, 0.5319, 0.569], ["O", 0.1844, 0.2714, 0.6305]]}, "structure_after_r2scan": {"lattice_angstrom": [[11.771, 0.0, 0.0], [0.0, 11.771, 0.0], [0.0, 0.0, 33.081]], "sites_fractional": [["Al", 0.9838, 0.0088, 0.4437], ["In", 0.2103, 0.2008, 0.4311], ["Al", 0.014, 0.4564, 0.4539], ["In", 0.2813, 0.7987, 0.4415], ["Al", 0.4963, 0.0359, 0.4707], ["In", 0.7482, 0.226, 0.4545], ["Al", 0.5038, 0.4963, 0.4427], ["In", 0.7141, 0.7006, 0.4448], ["As", 0.1142, 0.3716, 0.3961], ["As", 0.3978, 0.1215, 0.4022], ["As", 0.1069, 0.8776, 0.4025], ["As", 0.392, 0.6393, 0.4016], ["As", 0.6187, 0.3618, 0.4021], ["As", 0.8751, 0.1298, 0.3979], ["As", 0.607, 0.8641, 0.405], ["As", 0.8955, 0.6075, 0.4109], ["Al", 0.9941, 0.2492, 0.3543], ["In", 0.253, 0.9996, 0.357], ["Al", 0.9963, 0.7432, 0.3592], ["In", 0.2569, 0.5065, 0.3574], ["Al", 0.4993, 0.2515, 0.3561], ["In", 0.7401, 0.9886, 0.3584], ["Al", 0.5053, 0.7543, 0.3551], ["In", 0.7527, 0.4956, 0.3596], ["As", 0.1142, 0.125, 0.3113], ["As", 0.3858, 0.375, 0.3113], ["As", 0.1142, 0.625, 0.3113], ["As", 0.3858, 0.875, 0.3113], ["As", 0.6142, 0.125, 0.3113], ["As", 0.8858, 0.375, 0.3113], ["As", 0.6142, 0.625, 0.3113], ["As", 0.8858, 0.875, 0.3113], ["Al", 0.0, 0.0, 0.2669], ["In", 0.25, 0.25, 0.2669], ["Al", 0.0, 0.5, 0.2669], ["In", 0.25, 0.75, 0.2669], ["Al", 0.5, 0.0, 0.2669], ["In", 0.75, 0.25, 0.2669], ["Al", 0.5, 0.5, 0.2669], ["In", 0.75, 0.75, 0.2669], ["As", 0.1142, 0.375, 0.2224], ["As", 0.3858, 0.125, 0.2224], ["As", 0.1142, 0.875, 0.2224], ["As", 0.3858, 0.625, 0.2224], ["As", 0.6142, 0.375, 0.2224], ["As", 0.8858, 0.125, 0.2224], ["As", 0.6142, 0.875, 0.2224], ["As", 0.8858, 0.625, 0.2224], ["Al", 0.0, 0.25, 0.1779], ["In", 0.25, 0.0, 0.1779], ["Al", 0.0, 0.75, 0.1779], ["In", 0.25, 0.5, 0.1779], ["Al", 0.5, 0.25, 0.1779], ["In", 0.75, 0.0, 0.1779], ["Al", 0.5, 0.75, 0.1779], ["In", 0.75, 0.5, 0.1779], ["As", 0.1142, 0.125, 0.1334], ["As", 0.3858, 0.375, 0.1334], ["As", 0.1142, 0.625, 0.1334], ["As", 0.3858, 0.875, 0.1334], ["As", 0.6142, 0.125, 0.1334], ["As", 0.8858, 0.375, 0.1334], ["As", 0.6142, 0.625, 0.1334], ["As", 0.8858, 0.875, 0.1334], ["Al", 0.9989, 0.0008, 0.0919], ["In", 0.2486, 0.2521, 0.0887], ["Al", 0.9944, 0.5052, 0.0869], ["In", 0.254, 0.7465, 0.0889], ["Al", 0.5063, 0.9977, 0.0872], ["In", 0.7454, 0.2542, 0.0878], ["Al", 0.4974, 0.5037, 0.0892], ["In", 0.751, 0.7489, 0.0861], ["As", 0.1107, 0.3803, 0.0437], ["As", 0.3883, 0.1228, 0.0445], ["As", 0.1046, 0.8696, 0.0501], ["As", 0.3962, 0.633, 0.0413], ["As", 0.6013, 0.3783, 0.0431], ["As", 0.8932, 0.1263, 0.0468], ["As", 0.6222, 0.8776, 0.0371], ["As", 0.8866, 0.6312, 0.0364], ["Al", 0.0288, 0.2244, 0.0026], ["In", 0.2309, 0.0047, 0.0101], ["Al", 0.0048, 0.7791, 0.9937], ["In", 0.2581, 0.5002, 0.0026], ["Al", 0.4585, 0.2746, 0.9995], ["In", 0.7886, 0.9883, 0.9983], ["Al", 0.5207, 0.7399, 0.9908], ["In", 0.7262, 0.5137, 0.9982], ["O", 0.421, 0.0623, 0.7443], ["O", 0.1224, 0.5037, 0.4882], ["O", 0.7741, 0.8377, 0.8205], ["O", 0.0785, 0.7758, 0.6412], ["O", 0.1742, 0.9872, 0.7679], ["Ga", 0.7258, 0.7235, 0.5451], ["O", 0.7248, 0.3926, 0.9466], ["O", 0.9253, 0.8857, 0.9671], ["Ga", 0.352, 0.4884, 0.8225], ["O", 0.7165, 0.9953, 0.5479], ["O", 0.1246, 0.6, 0.7472], ["O", 0.7071, 0.8027, 0.4983], ["O", 0.5061, 0.944, 0.5175], ["O", 0.9088, 0.6017, 0.6171], ["O", 0.7128, 0.4046, 0.825], ["O", 0.4357, 0.7984, 0.9547], ["Ga", 0.7933, 0.8066, 0.8751], ["O", 0.9488, 0.3438, 0.4783], ["Ga", 0.0188, 0.3129, 0.7603], ["O", 0.5977, 0.8789, 0.6077], ["O", 0.7378, 0.1661, 0.6074], ["Ga", 0.9589, 0.9446, 0.9142], ["Ga", 0.3508, 0.9093, 0.5191], ["O", 0.2891, 0.1907, 0.8095], ["Ga", 0.6087, 0.5034, 0.8002], ["Ga", 0.3884, 0.4032, 0.5719], ["O", 0.036, 0.0, 0.6792], ["O", 0.7126, 0.5614, 0.6946], ["O", 0.251, 0.0302, 0.5374], ["Ga", 0.6681, 0.9816, 0.6942], ["O", 0.6428, 0.4277, 0.7528], ["O", 0.7884, 0.589, 0.527], ["Ga", 0.4197, 0.7949, 0.6936], ["Ga", 0.5854, 0.2978, 0.8352], ["O", 0.2684, 0.4569, 0.5423], ["O", 0.5733, 0.1838, 0.8008], ["O", 0.9488, 0.2826, 0.9619], ["Ga", 0.6471, 0.7093, 0.705], ["O", 0.1353, 0.1386, 0.9832], ["Ga", 0.7718, 0.3528, 0.7737], ["O", 0.5757, 0.654, 0.7944], ["Ga", 0.991, 0.7412, 0.5919], ["O", 0.0487, 0.0605, 0.9022], ["Ga", 0.1262, 0.5222, 0.5493], ["O", 0.7941, 0.6475, 0.8925], ["Ga", 0.2929, 0.7519, 0.8511], ["O", 0.1732, 0.7852, 0.815], ["O", 0.6476, 0.0678, 0.469], ["Ga", 0.4921, 0.7598, 0.5962], ["O", 0.2193, 0.5866, 0.6796], ["Ga", 0.9121, 0.5439, 0.8906], ["Ga", 0.2072, 0.8335, 0.7622], ["O", 0.0962, 0.8504, 0.5658], ["O", 0.1632, 0.3701, 0.767], ["O", 0.8155, 0.2152, 0.8011], ["Ga", 0.7121, 0.0809, 0.9022], ["O", 0.5473, 0.9167, 0.8099], ["O", 0.9142, 0.4363, 0.7697], ["Ga", 0.1274, 0.6188, 0.9234], ["O", 0.2635, 0.7782, 0.5056], ["O", 0.7469, 0.7462, 0.662], ["Ga", 0.8335, 0.1012, 0.7632], ["O", 0.3748, 0.1872, 0.6582], ["O", 0.4551, 0.1655, 0.5038], ["Ga", 0.1676, 0.2742, 0.6865], ["O", 0.9576, 0.8277, 0.8735], ["Ga", 0.2906, 0.1489, 0.6125], ["O", 0.215, 0.945, 0.9508], ["O", 0.5649, 0.5157, 0.8986], ["O", 0.0358, 0.2569, 0.8167], ["O", 0.9461, 0.6318, 0.703], ["Ga", 0.0958, 0.682, 0.6901], ["O", 0.836, 0.7957, 0.5812], ["O", 0.3866, 0.4247, 0.4597], ["O", 0.1597, 0.2829, 0.9156], ["O", 0.7833, 0.2911, 0.7192], ["O", 0.536, 0.239, 0.957], ["Ga", 0.0036, 0.2138, 0.5023], ["O", 0.2874, 0.3712, 0.6992], ["O", 0.9221, 0.965, 0.7607], ["Ga", 0.9271, 0.0536, 0.6443], ["O", 0.0441, 0.6094, 0.8689], ["O", 0.2197, 0.2682, 0.4915], ["O", 0.0755, 0.1739, 0.5545], ["O", 0.7901, 0.9756, 0.6577], ["O", 0.0224, 0.4143, 0.5746], ["Ga", 0.5248, 0.9018, 0.8696], ["O", 0.507, 0.4268, 0.5368], ["Ga", 0.8625, 0.8267, 0.7735], ["Ga", 0.8245, 0.0971, 0.5641], ["O", 0.1384, 0.8211, 0.7126], ["Ga", 0.0595, 0.0411, 0.7331], ["Ga", 0.3099, 0.8431, 0.9287], ["O", 0.7862, 0.3912, 0.6505], ["O", 0.0333, 0.3521, 0.7007], ["O", 0.3554, 0.5167, 0.7647], ["O", 0.104, 0.7042, 0.9681], ["Ga", 0.674, 0.4073, 0.6973], ["Ga", 0.575, 0.3734, 0.9207], ["Ga", 0.5727, 0.1601, 0.6239], ["Ga", 0.0507, 0.2738, 0.5971], ["O", 0.3295, 0.9257, 0.6771], ["O", 0.6298, 0.6542, 0.9681], ["O", 0.9283, 0.3877, 0.8788], ["O", 0.5625, 0.037, 0.8932], ["Ga", 0.974, 0.5769, 0.7557], ["O", 0.9471, 0.212, 0.6386], ["O", 0.2164, 0.6276, 0.5878], ["Ga", 0.2774, 0.111, 0.7646], ["O", 0.4915, 0.4204, 0.8215], ["Ga", 0.7194, 0.3269, 0.6047], ["Ga", 0.4166, 0.056, 0.6876], ["O", 0.6126, 0.2468, 0.8859], ["O", 0.4985, 0.6632, 0.7157], ["Ga", 0.2598, 0.423, 0.4872], ["O", 0.8289, 0.1874, 0.8892], ["Ga", 0.6688, 0.4783, 0.5192], ["O", 0.5676, 0.8625, 0.698], ["Ga", 0.0318, 0.3655, 0.9235], ["Ga", 0.5671, 0.9814, 0.5653], ["Ga", 0.2269, 0.7616, 0.5593], ["O", 0.5676, 0.287, 0.5895], ["O", 0.5682, 0.0865, 0.6736], ["O", 0.2344, 0.5096, 0.9387], ["O", 0.6252, 0.782, 0.8812], ["Ga", 0.8945, 0.3071, 0.6796], ["O", 0.9506, 0.7049, 0.7902], ["O", 0.6937, 0.0366, 0.7467], ["Ga", 0.7477, 0.8522, 0.6222], ["O", 0.9448, 0.0188, 0.5906], ["O", 0.3773, 0.455, 0.6245], ["Ga", 0.2291, 0.4877, 0.7333], ["O", 0.7685, 0.4185, 0.5659], ["Ga", 0.6409, 0.7954, 0.796], ["O", 0.4225, 0.3311, 0.8982], ["O", 0.3642, 0.9514, 0.4641], ["O", 0.5598, 0.335, 0.6705], ["O", 0.9987, 0.5142, 0.9368], ["Ga", 0.8323, 0.6108, 0.6637], ["Ga", 0.3027, 0.5956, 0.6335], ["Ga", 0.1626, 0.9101, 0.6607], ["O", 0.6117, 0.5604, 0.4731], ["Ga", 0.7425, 0.9561, 0.4914], ["O", 0.7287, 0.7785, 0.7482], ["O", 0.6712, 0.3222, 0.5008], ["Ga", 0.3038, 0.1724, 0.5228], ["O", 0.3672, 0.8303, 0.5721], ["Ga", 0.1075, 0.011, 0.5684], ["Ga", 0.4258, 0.6577, 0.7674], ["O", 0.8591, 0.1668, 0.5176], ["O", 0.0105, 0.629, 0.551], ["O", 0.2397, 0.4217, 0.8497], ["O", 0.074, 0.112, 0.4662], ["O", 0.2252, 0.7307, 0.8998], ["O", 0.7432, 0.1183, 0.9562], ["O", 0.963, 0.1679, 0.7395], ["Ga", 0.4097, 0.3496, 0.6665], ["Ga", 0.9037, 0.2572, 0.8475], ["O", 0.4736, 0.0728, 0.5947], ["O", 0.3288, 0.1107, 0.9146], ["O", 0.798, 0.9476, 0.9013], ["O", 0.3334, 0.2483, 0.5714], ["O", 0.3465, 0.3555, 0.9801], ["O", 0.5965, 0.6728, 0.5709], ["Ga", 0.1889, 0.303, 0.8198], ["Ga", 0.4653, 0.1733, 0.9102], ["Ga", 0.8044, 0.2585, 0.9416], ["Ga", 0.2918, 0.3685, 0.9234], ["Ga", 0.6365, 0.643, 0.9114], ["Ga", 0.0374, 0.7374, 0.8383], ["O", 0.8874, 0.9474, 0.4754], ["O", 0.3742, 0.6457, 0.8254], ["O", 0.1896, 0.1475, 0.7182], ["O", 0.3529, 0.7896, 0.7496], ["O", 0.1935, 0.0225, 0.6176], ["Ga", 0.5472, 0.2737, 0.5285], ["O", 0.3748, 0.8701, 0.874], ["Ga", 0.179, 0.1042, 0.928], ["O", 0.4101, 0.7112, 0.6421], ["Ga", 0.5525, 0.0525, 0.7779], ["Ga", 0.8896, 0.522, 0.5676], ["O", 0.1745, 0.2591, 0.6309]]}, "definitions": "The barrier for holes is the channel's valence edge less the insulator's, and that for electrons is the insulator's conduction edge less the channel's. By our own rule, the glass's valence edge passes over one filled level for every 20 anions, which in oxides usually puts it 0.2 to 0.7 eV under the highest, and with nitrogen can put it further. Its conduction edge passes over up to as many empty levels that are spread over fewer than ten atoms.", "run_times": ["r²SCAN and HSE06 on the channel's crystal in our DFT code (8 atoms): 322 s on 16 vCPUs (Intel Xeon).", "melt, quench and vibrations of the glass with PET-MAD, 6 runs (125 atoms): 2,142 to 2,286 s each on 4 vCPUs (AMD EPYC).", "r²SCAN relaxation of the glass in our DFT code, 6 runs (125 atoms): 135 to 645 s each on 16 vCPUs (AMD EPYC, Intel Xeon).", "levels of the glass in our DFT code, once with HSE06 and twice with dielectric-dependent PBE0, 6 runs (125 atoms): 434 to 827 s each on 16 vCPUs (AMD EPYC).", "melt and quench of the insulator on the channel with PET-MAD, 10 runs (270 atoms): 627 to 1,713 s each on 16 vCPUs (AMD EPYC, Intel Xeon).", "r²SCAN relaxation of the stack in our DFT code, 10 runs (270 atoms): 322 to 541 s each on 16 vCPUs (AMD EPYC, Intel Xeon)."]}